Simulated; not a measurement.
{"formula": "NH4NaMnP2O7·3H2O", "space_group": "Cc", "property": "refractive index and optical absorption", "method": {"name": "r²SCAN+U by independent particles, moved to HSE06's gap, without excitons, local fields, phonons or spin–orbit coupling", "program": "dft", "known_error": "We have no test on magnets, and in our tests on 54 other crystals with direct gaps over 1.2 eV, it missed the refractive index measured below the gap by 3% on average."}, "notes": ["In a magnet one shift for all transitions is crude, and those within an ion's own shell, which colour many such crystals, are missing.", "The onsets share the error of HSE06's gap. We have no test on such salts of divalent manganese, and in our tests on ten ionic halides without moments, to which it gave 4 to 6 eV, HSE06 was 1.1 to 2.6 eV narrower than the measured band gap.", "The remaining notes are on the crystal's structure and ground state.", "In our tests on oxides of divalent Mn or Ni, the gap in r²SCAN with a U was mostly too narrow, by up to 1.8 eV.", "r²SCAN+U can choose the wrong magnetic order, or give one to a crystal that really has none."], "structure": {"cell": {"a": 10.067, "b": 16.268, "c": 5.575, "beta": 103.93}, "sites": [["Na", "4a", 0.0053, 0.0606, 0.0015], ["Mn", "4a", 0.0378, 0.2569, 0.7725], ["P", "4a", 0.3312, 0.3727, 0.9028], ["P", "4a", 0.3508, 0.2123, 0.6939], ["O", "4a", 0.1506, 0.1811, 0.0989], ["O", "4a", 0.1553, 0.0375, 0.7353], ["O", "4a", 0.1764, 0.3605, 0.8579], ["O", "4a", 0.1958, 0.2023, 0.5991], ["O", "4a", 0.3646, 0.4559, 0.8134], ["O", "4a", 0.3819, 0.3096, 0.7132], ["O", "4a", 0.405, 0.038, 0.2492], ["O", "4a", 0.403, 0.177, 0.9538], ["O", "4a", 0.4085, 0.3488, 0.1619], ["O", "4a", 0.4285, 0.1806, 0.5111], ["N", "4a", 0.1418, 0.4356, 0.3189], ["H", "4a", 0.0552, 0.4724, 0.2898], ["H", "4a", 0.1476, 0.4018, 0.4763], ["H", "4a", 0.1355, 0.3971, 0.1696], ["H", "4a", 0.1581, 0.0915, 0.6617], ["H", "4a", 0.1591, 0.1949, 0.2738], ["H", "4a", 0.2441, 0.1757, 0.08], ["H", "4a", 0.2279, 0.4728, 0.3381], ["H", "4a", 0.2429, 0.0119, 0.7349], ["H", "4a", 0.3958, 0.0691, 0.0966], ["H", "4a", 0.4133, 0.0831, 0.3698]], "relaxed_in": "r²SCAN+U (U = 1.7 eV on Mn)", "starting_structure": "a measured one from the Crystallography Open Database"}, "values": {"refractive_index_at_long_wavelengths": 1.56, "electronic_permittivity": 2.45, "refractive_index_at_589_nm": 1.58, "birefringence_at_long_wavelengths": 0.009, "birefringence_at_589_nm": 0.009, "abbe_number": 74, "onset_of_direct_absorption_at_1_per_μm_eV": 6.56, "onset_above_band_gap_eV": 1.29, "onset_of_direct_absorption_at_10_per_μm_eV": 7.82, "direct_absorption_at_589_nm_per_μm": 0, "efficiency_of_an_ideal_solar_cell_0.5_μm_thick_by_direct_absorption_percent": 0.0}, "ground_state": {"method": "r²SCAN+U", "program": "dft", "energy_above_hull_meV_per_atom": 0, "magnetic_order": "antiferromagnetic"}, "notes_on_the_results": {"notes": ["Every transition is moved up by 1.07 eV, which makes the least direct gap 5.36 eV, as in HSE06. The band gap in HSE06 is 5.26 eV, and without phonons nothing is absorbed between the two.", "The transition across r²SCAN+U's least direct gap, at Γ, is forbidden or nearly so: its Kane energy 2|p|²/m is under 0.01 eV. The first transition at that point whose mean Kane energy is 1 eV or more lies 2.57 eV higher.", "Direct absorption that is under 1 per μm, but can still matter in a thick piece, begins at the least direct gap of 5.36 eV.", "Some polarisation reaches 1 per μm at 6.44 eV, and at 7.10 eV all of them do, a spread of 0.66 eV. The first polarisation lies at 34° from c and the last along b, 90° apart. In between, the strongest absorption falls back to 1.5 per μm, at 6.54 eV."]}, "run_times": {"this_property": ["HSE06 single point with band energies (50 atoms, 16 k-points, bands at 2 k-points, spin-polarised): 1.8 min on 16 vCPUs (AMD EPYC).", "r²SCAN+U single point with independent-particle optics, 2 runs (50 atoms, 112 k-points, spin-polarised): 3.7 min (1 k-point for the optics, 83 empty bands) and 31 min (123 empty bands) on 16 vCPUs (AMD EPYC).", "Together these used 9.6 vCPU-hours."]}}